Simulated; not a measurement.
{"formula": "Ti5Zn3", "space_group": "P4/mmm", "property": "magnetic ground state among collinear orders", "method": {"name": "r²SCAN", "program": "dft", "known_error": "On metals with no moment on V to Ni or in an f shell in our tests, it told rightly whether a magnet has a net moment or is an antiferromagnet in 4 of 7, gave moments to 7 of 18 that have no magnetic order, and made weak magnets' moments several times too large. Its competing phases and elements may have used any of our builds. Put on one zero, their energies agreed within 0.13 meV per atom in nine of ten, but about one magnetic run in fifty ended in another state."}, "notes": ["The moments are spins alone, and a site's is that within a sphere whose radius is about 0.4 of its atom's shortest bond.", "A label such as Ti1 counts that element's sites, in the structure's order.", "r²SCAN can give a metal moments that are too large, or that the real one lacks, and can choose the wrong order."], "caution": "Some of these results are doubtful; see the notes after them.", "structure": {"cell": {"a": 2.984, "c": 14.297}, "sites": [["Ti", "1a", 0, 0, 0], ["Ti", "2g", 0, 0, 0.2472], ["Ti", "2h", 0.5, 0.5, 0.3765], ["Zn", "1b", 0, 0, 0.5], ["Zn", "2h", 0.5, 0.5, 0.1232]], "relaxed_in": "r²SCAN", "starting_structure": "a calculated one from the Alexandria database"}, "values": {"magnetic_order": "ferromagnetic", "kind_of_order_is_decided_in_this_method": false, "net_moment_μB_per_formula_unit": 0.68, "magnetisation_T": 0.062, "site_moments_μB": {"Ti1": 0.67, "Ti2": -0.11, "Ti3": 0.04}, "spin_polarisation_at_fermi_level_percent": -15, "list_of_orders": [{"order": "parallel spins", "energy_meV_per_magnetic_atom": 0}, {"order": "spins opposed in none of the Ti1–Ti1 pairs at 2.98 Å, none at 4.22 Å and all at 14.30 Å", "energy_meV_per_magnetic_atom": 2.0}, {"order": "spins opposed in 1/4 of the Ti1–Ti1 pairs at 2.98 Å, half at 4.22 Å and none at 14.30 Å", "energy_meV_per_magnetic_atom": 2.8}, {"order": "spins opposed in half of the Ti1–Ti1 pairs at 2.98 Å, all at 4.22 Å and all at 14.30 Å", "energy_meV_per_magnetic_atom": 16.0}]}, "ground_state": {"method": "r²SCAN", "program": "dft", "energy_above_hull_meV_per_atom": 3}, "notes_on_the_results": {"notes": ["By their coarse meshes of k-points, the list's energies can be several meV off.", "The polarisation is averaged over about 0.1 eV, and is negative since it favours the minority spin.", "The magnetic order is undecided, since the lowest states are too close to rank with confidence. One of them has opposed spins and no net moment, and the values are for another.", "This is the lowest state found from nine collinear starts. The list's distances and energies, per magnetic atom, are from rougher runs with fewer k-points, on the structure relaxed from parallel spins. With the full k-points, and relaxed only where that promised a gain, the best other state of short period lies 1.7 meV per magnetic atom higher. An order that turns over less often, as with two layers up and two down, or unevenly, as with one spin in four, lies closer to parallel spins, at +0.9 meV per magnetic atom with the full k-points, but isn't counted as the best other state. The list leaves out further states, from +17.4 up. The atoms that count as magnetic here are 1/5 of the Ti."]}}